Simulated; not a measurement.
{"formula": "InNpBr4", "space_group": "C2/c", "property": "Mössbauer parameters", "of": {"nucleus": "237Np"}, "method": {"name": "r²SCAN", "program": "dft", "known_error": "In our tests its isomer shifts missed 6 measured ones by 6 mm/s on average, of a range of 92."}, "notes": ["The parameters are for atoms at rest. They are calculated with harder PAW data than usual. Velocities are for the γ ray of 59.54 keV. They are calculated without the U, on the structure and in the magnetic order that r²SCAN+U gave. The coupling is eQVzz, for the ground level's tabulated quadrupole moment Q of +3886 mb (Stone, IAEA, INDC(NDS)-0833, 2021).", "The isomer shift is against NpAl₂, from the density at the nucleus by a straight line that is fitted to the measured shifts of 6 sites. So few sites, of which only one is in a metal, make the known error itself unsure. The one of Np(VI) was missed by 16 mm/s when it was left out of the fit. We haven't compared this nucleus's calculated couplings with measured ones.", "Spin–orbit coupling is left out, which can move the gradients at and beside In and Np. In our tests it moved some heavy elements' by next to nothing, and Bi's in Bi₂Se₃ by over half.", "The gradients are those of the magnetic state, whose order, uneven filling of the orbitals or slight distortion can give a site a gradient or an asymmetry that the structure's symmetry forbids.", "The remaining notes are on the crystal's structure and ground state.", "The ground state's moments on neptunium are the spins alone, without the orbital moments that spin–orbit coupling brings. The real moments on neptunium, and their order, may be quite different, or they may vanish.", "r²SCAN+U can choose the wrong magnetic order, or give one to a crystal that really has none."], "caution": "The crystal's structure or ground state is in some doubt; see the notes after the results.", "values": {"sites": {"Np": {"isomer_shift_mm_per_s": 29, "quadrupole_coupling_mm_per_s": null}}}, "structure": {"cell": {"a": 10.001, "b": 15.486, "c": 7.352, "beta": 126.91}, "sites": [["In", "4e", 0, 0.1514, 0.25], ["Np", "4e", 0, 0.5855, 0.25], ["Br", "8f", 0.1594, 0.2845, 0.6672], ["Br", "8f", 0.223, 0.4634, 0.2305]], "relaxed_in": "r²SCAN+U (U = 1 eV on Np)", "starting_structure": "a calculated one from the Alexandria database"}, "ground_state": {"method": "r²SCAN+U", "program": "dft", "energy_above_hull_meV_per_atom": 47, "magnetic_order": "antiferromagnetic", "kind_of_order_is_decided_in_this_method": false}, "notes_on_the_results": {"notes": ["At Np the calculation gives a quadrupole coupling eQVzz of −33.22 mm/s, from Vzz = −17.0 at 48° to its shortest bond (to Br) and η = 0.66, with Vzz in 10²¹ V/m².", "No quadrupole coupling is given as a value, since the f shell may be partly filled, and this calculation can't be relied on for which of its orbitals are filled.", "No hyperfine field is given, since at Np it usually comes mostly from the 5f electrons' orbital moment, which needs spin–orbit coupling.", "The remaining notes are on the crystal's structure and ground state.", "The magnetic order is undecided, since the lowest states are too close to rank with confidence.", "The gap depends on the order: in r²SCAN+U and on the same k-points, another state, with a net moment of 4.0 μB per formula unit, has a gap that is 0.11 eV narrower.", "The electrons with a U may settle in several states, and this is the lowest that a search found in this cell."]}, "run_times": {"this_property": ["r²SCAN single point (12 atoms, 3×3×3 k-mesh, spin-polarised): 45 s on 4 vCPUs (Intel Xeon).", "r²SCAN single point (12 atoms, 90 k-points, spin-polarised): 48 s on 16 vCPUs (Intel Xeon).", "r²SCAN single point with electric field gradients (12 atoms, 90 k-points, spin-polarised, 800 eV cutoff): 81 s on 16 vCPUs (AMD EPYC).", "Together these used 37 vCPU-minutes."]}}